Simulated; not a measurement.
{"formula": "CsZnPuTe3", "space_group": "Cmcm", "property": "refractive index and optical absorption", "method": {"name": "r²SCAN+rVV10 by independent particles, moved to HSE06's gap, without excitons, local fields, phonons or spin–orbit coupling", "program": "dft", "known_error": "We have no test on magnets, and in our tests on 54 other crystals with direct gaps over 1.2 eV, it missed the refractive index measured below the gap by 3% on average."}, "notes": ["Spin–orbit coupling, which is left out, splits a partly filled f shell, and may change the gap and this spectrum markedly.", "The onsets share the error of HSE06's gap. We have no test on such magnets, and in our tests on four magnetic dioxides of actinides HSE06 missed the measured gap by 0.3 eV on average.", "Coordinates of k are in the reciprocal axes of the conventional cell.", "The remaining notes are on the crystal's structure and ground state.", "A partly filled 5f shell has several states in r²SCAN, and a calculation can end in one that is up to 0.1 eV per atom above the lowest, with another gap and another ranking of the magnetic orders.", "r²SCAN+rVV10 can choose the wrong magnetic order, or give one to a crystal that really has none."], "caution": "Some of these results are doubtful; see the notes after them.", "values": {"refractive_index_at_long_wavelengths": 2.46, "electronic_permittivity": 6.06, "refractive_index_at_589_nm": 2.87, "refractive_index_at_589_nm_by_polarisation": {"along a": 3.14, "along b": 2.5, "along c": 2.94}, "birefringence_at_long_wavelengths": 0.197, "birefringence_at_589_nm": 0.637, "abbe_number": null, "onset_of_direct_absorption_at_1_per_μm_eV": 2.06, "onset_above_band_gap_eV": 0.38, "onset_of_direct_absorption_at_10_per_μm_eV": 2.23, "direct_absorption_at_589_nm_per_μm": 1.8, "efficiency_of_an_ideal_solar_cell_0.5_μm_thick_by_direct_absorption_percent": 17.9}, "structure": {"cell": {"a": 4.449, "b": 16.677, "c": 11.865}, "sites": [["Cs", "4c", 0, 0.2572, 0.25], ["Zn", "4c", 0, 0.5412, 0.25], ["Pu", "4a", 0, 0, 0], ["Te", "4c", 0, 0.9422, 0.25], ["Te", "8f", 0, 0.3749, 0.5618]], "relaxed_in": "r²SCAN+rVV10", "starting_structure": "a calculated one from the Alexandria database"}, "ground_state": {"method": "r²SCAN+rVV10", "program": "dft", "energy_above_hull_meV_per_atom": 0, "magnetic_order": "ferromagnetic", "kind_of_order_is_decided_in_this_method": false}, "notes_on_the_results": {"notes": ["Every transition is moved up by 1.10 eV, which makes the least direct gap 1.84 eV, as in HSE06. The band gap in HSE06 is 1.68 eV, and without phonons nothing is absorbed between the two.", "The transition across r²SCAN+rVV10's least direct gap, at the zone-boundary point k = (0.5, 0.5, 0), is forbidden or nearly so: its Kane energy 2|p|²/m is under 0.01 eV. The first transition at that point whose mean Kane energy is 1 eV or more lies 2.21 eV higher.", "Some polarisation reaches 1 per μm at 2.01 eV, and at 2.22 eV all of them do, a spread of 0.21 eV. By axis, it is first reached at 2.16 eV along a, 2.22 eV along b and 2.01 eV along c.", "Up to 9 eV, the mean ε₂, smoothed by 0.1 eV, has peaks of 2.4 at 2.3 eV, 9.3 at 5.5 eV and 8.0 at 6.9 eV.", "Light of 589 nm lies above the direct gap, so the index there is the real part of a complex one, which we haven't tested and which can change fast with the wavelength. The mean index doesn't rise from 656 nm to 486, where it is 2.71 and 2.51, so it has no Abbe number.", "Sunlight (AM1.5G) offers 23.2 mA/cm² above the band gap of 1.68 eV, of which a film 500 nm thick on a mirror, with no reflection at its front, absorbs 14.2 by direct transitions. With only the radiative loss of a perfect absorber with that gap, a film's efficiency would be 17.9%. That is as uncertain as the absorption near the edge.", "The shift exceeds the gap that it corrects, so the strength of the absorption near the edge is uncertain. Where that absorption is strong, the index is uncertain too, even at long wavelengths. In a magnet one shift for all transitions is crude, and those within an ion's own shell, which colour many such crystals, are missing. With Pu, spin–orbit coupling could lower the edge by anything from almost nothing to about 1.2 eV, and no value from this spectrum is corrected for that. If p, d or f levels of Pu and Te form a band edge, spin–orbit coupling mixes them, which can brighten a weak or forbidden transition, though not one that parity forbids, and can shrink the spread between polarisations. r²SCAN+rVV10 misplaces the f levels of Pu, so the transitions from or to them are unreliable.", "The remaining notes are on the crystal's structure and ground state.", "The ground state's moments on plutonium are the spins alone, without the orbital moments that spin–orbit coupling brings. The real moments on plutonium, and their order, may be quite different, or they may vanish.", "The magnetic order is undecided, since the lowest states are too close to rank with confidence.", "The gap depends on the order: in r²SCAN+rVV10 and on the same k-points, another state, with opposed spins and no net moment, has a gap that is 0.06 eV wider.", "In r²SCAN+rVV10, a gap as narrow as this crystal's is often half the real one, or less."]}, "run_times": {"this_property": ["HSE06 single point with band energies, 2 runs (12 atoms, 20 k-points, bands at 8 k-points, spin-polarised): 14 to 17 min each on 16 vCPUs (Intel Xeon).", "PBEsol+U single point, 2 runs (12 atoms, 10 k-points, spin-polarised): 37 s to 2.0 min each on 4 vCPUs (Intel Xeon).", "PBEsol+U search for the lowest filling of the orbitals (12 atoms, 10 k-points, spin-polarised, light settings): 4.1 min on 4 vCPUs (Intel Xeon).", "r²SCAN+rVV10 single point with independent-particle optics, 2 runs (12 atoms, 120 k-points, spin-polarised): 2.8 min (1 k-point for the optics, 45 empty bands) and 21 min (99 empty bands, k·p interpolation between the k-points) on 16 vCPUs (Intel Xeon).", "Together these used 15 vCPU-hours."]}}